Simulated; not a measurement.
{"title": "A matched pair for the selective deposition of Mo: MoO₂Cl₂, with aniline as the inhibitor, on Ru(0001) and on HfO₂", "precursor": "MoO₂Cl₂ [dichlorodioxomolybdenum]", "inhibitor": "aniline", "co-reactant": "H₂ [hydrogen]", "series": ["Selective deposition: MoO₂Cl₂ [dichlorodioxomolybdenum], after aniline, on two surfaces. The first is each member in turn, and the second is amorphous HfO₂ with 6.7 OH per nm²", "Selective deposition: each precursor, after aniline, on two surfaces. The first is bare Ru(0001), and the second is amorphous HfO₂ with 6.7 OH per nm²", "Selective deposition: MoO₂Cl₂ [dichlorodioxomolybdenum], after each inhibitor, on two surfaces. The first is bare Ru(0001), and the second is amorphous HfO₂ with 6.7 OH per nm²"], "method": "Plane-wave PAW DFT, on periodic slabs. Learned potentials quenched any glass and proposed the poses and paths, and r²SCAN+rVV10 refined the lowest, so it gives the structures, bond lengths and charges. The other functionals' energies are single points on those structures, with hybrids only where the slab has a gap. A lower pose or path may exist, and only a few sorts of first reaction were searched. On a layer those were up to three sorts at what is left of the surface, and one attack on the inhibitor.", "known_errors": "Such calculations failed our test of whether they predict a measured selectivity. A kinetic rule, which we fixed beforehand, turned their energies into a call of growth on one surface, on the other, or with no selectivity. It was right for 22 of 50 published cases (44%), where always saying “no selectivity” is right for 25. Of the 25 selective cases it got 6 and had 3 backwards, and it called 9 of the other 25 selective. Where all the functionals agreed it was right for 19 of 38. On 24 further cases it got 11, as does that same guess. This tests the slabs, the energies and that rule together, and says nothing of any one energy's accuracy. The simpler comparisons of rates that are given here weren't tested themselves, and neither they nor the methods' agreement should be read as a forecast of whether or where a film grows. Each surface is one small, ideal patch, which is taken to stay as it is. A rate is that of the most reactive site that was found, however scarce, so a face with few such sites can seem as reactive as one with many. Steps, grain boundaries, dirt, later reactions, the precursor's decomposition in the gas and the growth of nuclei are left out, so a ratio of first steps' rates isn't a film's selectivity. This method's transition states missed our check against measurements: r²SCAN+rVV10 put 18 of 19, mostly of small molecules on silicon and metals, lower against the gas than experiments do, and was off by 0.38 eV on average (76% of their mean size, or 3.7 decades in a rate at 250 °C), and rev-vdW-DF2 by 0.30 eV (59%). A second check judged r²SCAN+rVV10's mean errors by pass marks that we fixed beforehand. Its measurements are mostly of small molecules, and its desorptions mostly of weakly bound ones, near 200 K. The 55 free-energy barriers to desorption from metals were 22% off, mostly too high, which passes, but is no better than guessing one value for all (rev-vdW-DF2 was 30% off, mostly too low, and misses). Without Au and Ag r²SCAN+rVV10's error is 32%, which would miss. The 31 on bare oxides and graphite were 18% off, which passes (rev-vdW-DF2 was 29% off, and misses). The 20 prefactors of desorption were 1.5 decades off, mostly too high, which only just passes, but is no better than guessing one value for all. The 16 free-energy barriers to a first reaction on metals were 26% off, mostly too low, which misses (rev-vdW-DF2 was 26% off, mostly too low, and misses). The 14 free-energy barriers to a layer's decomposition on metals were 51% off, mostly too high, which misses, and is no better than guessing one value for all (rev-vdW-DF2 was 50% off, and misses). The worst was four times too high, in a perfect layer that left its fragments no free site, and 3 more layers gave no value. The 10 chances that a precursor reacts at a collision were 4.2 decades off, too high in 8, which misses, and is no better than guessing one value for all (rev-vdW-DF2 was 4.0 decades off, too high in 8, and misses). About half of those references are our estimates from the dose that saturates a face, whereas the calculation is for its best site. The 12 chances that H₂ or CH₄ reacts at a collision with a metal were 1.6 decades off, too high in 12, which passes (rev-vdW-DF2 was 1.0 decades off, too high in 10, and passes). The 43 full layers' densities were 27% off, which misses. On metals the outcome was right for 42 of 43 molecules that react on heating, and 18 of 27 that leave whole, which misses. Another 5 of its slowest cases hadn't ended. No rate was checked for a precursor of Mo, Ru or Hf, on a native oxide, or for any precursor on a layer.", "definitions": "Energies are electronic ones, in eV, with no zero-point term. A binding energy, a top and a reaction energy count from the surface and the molecule apart, and are negative where they lie lower. A reaction's top is its highest saddle, or what stands in for one, and its products may lie higher still. Its barrier is that top above the whole molecule's bound state, as it's given. No barrier was searched between that state and the gas or a path's start, so the desorption barrier is taken as the binding's size. A reaction's values are those of the site where its path was followed, and its product may lie lower at another. A table of the fastest reaction's rates takes each method's own fastest at each temperature. But on a layer each reaction's way in from the gas was followed too, and gives the top where it's the harder step. A layer's loss counts from the intact layer, with any co-reactant apart. It's that of one of the better-held molecules, so a weaker one may go sooner, and the last ones later. A method that has no value for it is given r²SCAN+rVV10's in the fates. Those and the uptakes are a freshly dosed layer's, before any co-reactant. A star marks what is bound to the surface, and ·H a molecule or ligand that has taken up a hydrogen.", "rates": {"about": "Rates are by transition-state theory, from each named method's energies on r²SCAN+rVV10's structures, with a value for each temperature. The spread is the range of the methods' logarithms. rev-vdW-DF2 and optB88-vdW are close kin, so their agreement shows little. Gases are ideal, with their translation, rigid rotation, symmetry number and spin. Calculated vibrations are r²SCAN+rVV10's harmonic ones, of the whole molecule and of the surface's light atoms that it engages. A small imaginary one counts as real, and any under 50 cm⁻¹ is raised to that. Vibrations from the clean face are r²SCAN+rVV10's harmonic ones for the same sort of state without the inhibitor, so they leave out any entropy that crowding takes. Estimated vibrations come from a rule of ours, which turns a gas's rigid motions into soft vibrations and is fitted to calculated ones, so their prefactors are only typical ones. On 919 calculated states, most of them outside that fit, it misses the free energy's thermal part by 12% on average (about 13-fold in a rate at 280 °C), and by far more with bulky ligands, so it's shifted to match a like calculated state where there is one. Every site is taken to cover 0.2 nm², to match the calculated one, to ignore its neighbours and to trap each molecule that strikes it while it's empty. Desorption follows from that by detailed balance. “At once” marks a constant over kT/h, about 10¹³ s⁻¹, where this theory fails and no spread is given. A reaction's rate is how fast an unreacted site is converted for good, if that were its only reaction. A product can fall back until its by-product leaves, or until a further step uses it up, which is assumed to take a second. Only the time that a site spends unreacted is counted, so a rate can exceed that step's. A reaction with no barrier, whose product lies below the bound molecule, is taken straight from the gas, with no wait as that molecule, so its rate is an upper limit. A layer's group that leaves as a molecule counts as lost only once it's in the gas. An H atom that splits off an arriving molecule on a metal is assumed not to return. The rate includes the wait for a molecule, so it can't exceed the collisions, and methods that all reach that limit may still differ on the barrier. Tunnelling, other conformers and a weakly bound molecule's free gliding are left out, so the spread isn't the whole error. These are single steps on an ideal face, and not rates of growth.", "celsius": [250, 400, 550], "pressures_Pa": {"precursor": 10, "inhibitor": 100, "co-reactant": 100}}, "surfaces": {"Ru(0001)": {"is": "bare Ru(0001)", "work_function_eV": {"r²SCAN+rVV10": 5.15}}, "HfO₂": {"is": "amorphous HfO₂ with 6.7 OH per nm²", "note": "This is one patch of 1.2 nm² of one glass, whose sites differ from each other and from other patches'.", "slab's_band_edges_from_the_vacuum_eV": {"r²SCAN+rVV10": {"highest_filled": -5.69, "lowest_empty": -1.4}, "HSE06-D3(BJ)": {"highest_filled": -6.39, "lowest_empty": -1.07}}}}, "precursor_on_the_clean_surfaces": {"Ru(0001)": {"cell": "1.01 nm², 64 atoms before the gas, 3×3 k-points and 540 eV", "doubts": ["Some of these results are doubtful; see the notes after them."], "whole_molecule": {"held_by": "3 bonds between its Mo and the face's Ru, 2 bonds between its O and the face's Ru and 4 bonds between its Cl and the face's Ru", "shortest_distances_Å": {"its Mo to the face's Ru": 2.47, "its O to the face's Ru": 2.05, "its Cl to the face's Ru": 2.52}, "its_most_stretched_bond": "Mo–Cl, by 22%", "bader_charge_of_the_bound_molecule_e": -1.21, "binding_energy_eV": {"r²SCAN+rVV10": -3.66, "rev-vdW-DF2": -3.06, "optB88-vdW": -2.98, "spread": "0.68 eV (19%)"}, "vibrations": "calculated", "desorption": {"log10_prefactor_per_second_at_400_C": 17.5, "log10_rate_constant_per_second": {"r²SCAN+rVV10": [-16.5, -8.9, -4.1], "rev-vdW-DF2": [-10.8, -4.5, -0.5], "optB88-vdW": [-10.0, -3.8, 0.0], "spread": [6.5, 5.1, 4.1]}}}, "fastest_reaction_by_r²SCAN+rVV10_at_400_C": {"equation": "MoO₂Cl₂ → MoO₂Cl* + Cl*", "doubts": ["Some of these results are doubtful; see the notes after them."], "sort": "scission of its Mo–Cl bond", "bader_charge_of_the_gas's_atoms_at_its_end_e": -0.96, "reaction_energy_eV": {"r²SCAN+rVV10": -4.22, "rev-vdW-DF2": -3.64, "optB88-vdW": -3.57, "spread": "0.65 eV (15%)"}, "vibrations": "calculated", "notes_on_the_results": {"doubts": ["No barrier was found on the path to its product, so its rate is an upper limit.", "Its reaction energy is that of a lower form of the product, to which no way was calculated."]}}, "log10_rate_of_the_fastest_reaction_per_site_per_second": {"r²SCAN+rVV10": [4.2, 4.2, 4.1], "rev-vdW-DF2": [4.2, 4.2, 4.1], "optB88-vdW": [4.2, 4.2, 4.1], "spread": [0.0, 0.0, 0.0]}, "other_reactions": [{"equation": "MoO₂Cl₂ → MoOCl* + O* + Cl*, in which further bonds part too", "doubts": ["Some of these results are doubtful; see the notes after them."], "r²SCAN+rVV10": {"reaction_energy_eV": -3.7}, "notes_on_the_results": {"doubts": ["At 400 °C its product mostly falls back.", "One of its bonds parts where no saddle was located, so its saddle is that of another stage.", "Its saddle is very loose, or another motion's.", "Bonds other than its own changed too, and the energies include that."]}}], "notes_on_the_results": {"doubts": ["The bound molecule has a bond far longer than in the gas (Mo–Cl, by 22%), so it's only loosely called whole."]}}, "HfO₂": {"cell": "1.19 nm², 105 atoms before the gas, 1×1 k-points and 540 eV", "doubts": ["Some of these results are doubtful; see the notes after them."], "whole_molecule": {"held_by": "2 bonds between its Mo and the face's O, 1 bond between its O and the face's Hf, 1 hydrogen bond between its Cl and the face's H and 1 hydrogen bond between its O and the face's H", "shortest_distances_Å": {"its Mo to the face's O": 2.07, "its O to the face's Hf": 2.21, "its Cl to the face's H": 2.14}, "its_most_stretched_bond": "Mo–Cl, by 9%", "bader_charge_of_the_bound_molecule_e": -0.22, "binding_energy_eV": {"r²SCAN+rVV10": -1.92, "rev-vdW-DF2": -1.5, "optB88-vdW": -1.7, "HSE06-D3(BJ)": -1.88, "ωB97M-V": -1.86, "spread": "0.42 eV (22%)"}, "vibrations": "calculated", "desorption": {"log10_prefactor_per_second_at_400_C": 18.1, "log10_rate_constant_per_second": {"r²SCAN+rVV10": [0.8, 4.7, 7.1], "rev-vdW-DF2": [4.8, 7.8, 9.7], "optB88-vdW": [3.0, 6.4, 8.5], "HSE06-D3(BJ)": [5.0, 7.4], "ωB97M-V": [1.4, 5.1, 7.5]}}}, "fastest_reaction_by_r²SCAN+rVV10_at_400_C": {"equation": "O–H* + MoO₂Cl₂ → O–MoO₂Cl* + HCl", "doubts": ["Some of these results are doubtful; see the notes after them."], "sort": "exchange of its Cl with the face's O–H", "lengths_at_its_top_Å": {"O–H, parting": 1.37, "H–Cl, forming": 1.44, "Mo–O, forming": 1.89}, "barrier_eV": {"r²SCAN+rVV10": 0.59, "rev-vdW-DF2": 0.48, "optB88-vdW": 0.54, "HSE06-D3(BJ)": 0.46, "ωB97M-V": 0.71, "spread": "0.25 eV (42%)"}, "reaction_energy_with_the_by_product_in_the_gas_eV": {"r²SCAN+rVV10": -1.02, "rev-vdW-DF2": -0.77, "optB88-vdW": -0.89, "HSE06-D3(BJ)": -1.1, "ωB97M-V": -1.01, "spread": "0.33 eV (32%)"}, "the_same_with_the_product_settled_to_a_lower_form_which_the_rates_do_not_use_eV": {"r²SCAN+rVV10": -1.22, "rev-vdW-DF2": -0.93, "optB88-vdW": -1.05, "HSE06-D3(BJ)": -1.31, "ωB97M-V": -1.21, "spread": "0.38 eV (31%)"}, "desorption_barrier_of_the_by_product_eV": {"r²SCAN+rVV10": 0.36, "rev-vdW-DF2": 0.33, "optB88-vdW": 0.36, "HSE06-D3(BJ)": 0.38, "ωB97M-V": 0.28, "spread": "0.10 eV (28%)"}, "vibrations": "calculated", "log10_prefactor_per_second_at_400_C": 12.4, "notes_on_the_results": {"doubts": ["An approximate top stands in for its transition state, so its rate is rough.", "Its top is a saddle that a separate search of ours found, and wasn't converged again here."]}}, "log10_rate_of_the_fastest_reaction_per_site_per_second": {"r²SCAN+rVV10": [4.2, 4.2, 4.1], "rev-vdW-DF2": [4.2, 4.2, 4.0], "optB88-vdW": [4.2, 4.2, 4.1], "HSE06-D3(BJ)": [4.2, 4.2, 4.1], "ωB97M-V": [4.2, 4.2, 4.1], "spread": [0.0, 0.0, 0.1]}, "other_reactions": [{"equation": "MoO₂Cl₂ → MoO₂Cl* + Cl*", "doubts": ["Some of these results are doubtful; see the notes after them."], "r²SCAN+rVV10": {"reaction_energy_eV": -1.87}, "notes_on_the_results": {"doubts": ["At 400 °C its product mostly falls back.", "One of its bonds parts where no saddle was located, so its saddle is that of another stage.", "Its saddle is very loose, or another motion's."]}}, {"equation": "O–H* + MoO₂Cl₂ → O–MoOCl₂(OH)*", "doubts": ["Some of these results are doubtful; see the notes after them."], "r²SCAN+rVV10": {"reaction_energy_eV": -1.96}, "notes_on_the_results": {"doubts": ["At 400 °C its product mostly falls back.", "Its reaction energy is that of a lower form of the product, to which no way was calculated."]}}], "notes_on_the_results": {"doubts": ["D3's coefficients for Mo switch near these structures, by a step of about 0.09 eV for each such atom, so HSE06-D3(BJ)'s values are less sure."]}}}, "inhibitor_on_the_clean_surfaces": {"Ru(0001)": {"cell": "1.01 nm², 64 atoms before the gas, 3×3 k-points and 510 eV", "whole_molecule": {"held_by": "3 bonds between its C and the face's Ru and 1 bond between its N and the face's Ru", "shortest_distances_Å": {"its C to the face's Ru": 2.15, "its N to the face's Ru": 2.21}, "its_most_stretched_bond": "C–C, by 4%", "bader_charge_of_the_bound_molecule_e": -0.29, "binding_energy_eV": {"r²SCAN+rVV10": -3.48, "rev-vdW-DF2": -3.03, "optB88-vdW": -2.75, "spread": "0.73 eV (21%)"}, "vibrations": "calculated", "desorption": {"log10_prefactor_per_second_at_400_C": 18.7, "log10_rate_constant_per_second": {"r²SCAN+rVV10": [-14.3, -6.9, -2.2], "rev-vdW-DF2": [-10.0, -3.5, 0.5], "optB88-vdW": [-7.2, -1.4, 2.2], "spread": [7.1, 5.5, 4.4]}}}, "fastest_reaction_by_r²SCAN+rVV10_at_400_C": {"equation": "aniline → NHPh* + H*, by N–H scission", "doubts": ["Some of these results are doubtful; see the notes after them."], "sort": "scission of its N–H bond", "lengths_at_its_top_Å": {"N–H, parting": 1.45}, "bader_charge_of_the_gas's_atoms_at_its_end_e": -1.01, "barrier_eV": {"r²SCAN+rVV10": 0.95, "rev-vdW-DF2": 0.91, "optB88-vdW": 0.94, "spread": "0.04 eV (4%)"}, "top_eV": {"r²SCAN+rVV10": -2.53, "rev-vdW-DF2": -2.12, "optB88-vdW": -1.8, "spread": "0.73 eV (29%)"}, "reaction_energy_eV": {"r²SCAN+rVV10": -3.47, "rev-vdW-DF2": -3.03, "optB88-vdW": -2.73, "spread": "0.74 eV (21%)"}, "vibrations": "calculated and estimated", "log10_prefactor_per_second_at_400_C": 13.4, "notes_on_the_results": {"doubts": ["By r²SCAN+rVV10 at 400 °C its H could return within a second, so its rate holds only if that H is carried off.", "Its reaction energy is that of a lower form of the product, to which no way was calculated."]}}, "log10_rate_of_the_fastest_reaction_per_site_per_second": {"r²SCAN+rVV10": [5.3, 5.3, 5.3], "rev-vdW-DF2": [5.3, 5.3, 5.3], "optB88-vdW": [5.3, 5.3, 5.3], "spread": [0.0, 0.0, 0.0]}, "other_reactions": [{"equation": "aniline → C₆H₆N* + H*, by C–H scission", "r²SCAN+rVV10": {"reaction_energy_eV": -3.14}}]}, "HfO₂": {"cell": "1.19 nm², 105 atoms before the gas, 1×1 k-points and 540 eV", "whole_molecule": {"held_by": "1 bond between its N and the face's Hf and 1 hydrogen bond between its H and the face's O", "shortest_distances_Å": {"its N to the face's Hf": 2.45, "its H to the face's O": 1.93}, "bader_charge_of_the_bound_molecule_e": 0.05, "binding_energy_eV": {"r²SCAN+rVV10": -1.4, "rev-vdW-DF2": -1.18, "optB88-vdW": -1.42, "HSE06-D3(BJ)": -1.54, "ωB97M-V": -1.5, "spread": "0.36 eV (26%)"}, "vibrations": "calculated", "desorption": {"log10_prefactor_per_second_at_400_C": 18.1, "log10_rate_constant_per_second": {"r²SCAN+rVV10": [6.0, 8.7, 10.4], "rev-vdW-DF2": [8.1, 10.3, 11.7], "optB88-vdW": [5.8, 8.6, 10.3], "HSE06-D3(BJ)": [4.7, 7.7, 9.6], "ωB97M-V": [5.1, 8.0, 9.8], "spread": [3.4, 2.6, 2.1]}}}, "fastest_reaction_by_r²SCAN+rVV10_at_400_C": {"equation": "OH* + aniline → NHPh* + H₂O", "sort": "condensation of its N–H with the face's O–H group", "lengths_at_its_top_Å": {"N–H, parting": 1.44, "H–O, forming": 1.11, "Hf–N, forming": 2.28}, "barrier_eV": {"r²SCAN+rVV10": 1.07, "rev-vdW-DF2": 1.0, "optB88-vdW": 1.08, "HSE06-D3(BJ)": 1.08, "ωB97M-V": 1.2, "spread": "0.20 eV (19%)"}, "top_eV": {"r²SCAN+rVV10": -0.33, "rev-vdW-DF2": -0.18, "optB88-vdW": -0.34, "HSE06-D3(BJ)": -0.45, "ωB97M-V": -0.29, "spread": "0.27 eV (82%)"}, "reaction_energy_with_the_by_product_in_the_gas_eV": {"r²SCAN+rVV10": 0.28, "rev-vdW-DF2": 0.39, "optB88-vdW": 0.29, "HSE06-D3(BJ)": 0.1, "ωB97M-V": 0.25, "spread": "0.29 eV (104%)"}, "desorption_barrier_of_the_by_product_eV": {"r²SCAN+rVV10": 0.63, "rev-vdW-DF2": 0.58, "optB88-vdW": 0.65, "HSE06-D3(BJ)": 0.58, "ωB97M-V": 0.6, "spread": "0.07 eV (11%)"}, "vibrations": "calculated", "log10_prefactor_per_second_at_400_C": 13.3}, "log10_rate_of_the_fastest_reaction_per_site_per_second": {"r²SCAN+rVV10": [2.0], "rev-vdW-DF2": [0.3, 1.0, 1.2], "optB88-vdW": [1.1, 1.8, 2.0], "HSE06-D3(BJ)": [2.4, 3.2, 2.9], "ωB97M-V": [1.2, 2.0]}, "other_reactions": [{"equation": "aniline → aniline*, which only swaps a proton with the face", "doubts": ["Some of these results are doubtful; see the notes after them."], "r²SCAN+rVV10": {"reaction_energy_eV": -1.37}, "notes_on_the_results": {"doubts": ["At 400 °C its product mostly falls back.", "Its saddle is very loose, or another motion's.", "Bonds other than its own changed too, and the energies include that.", "Its product is the whole molecule again, so its energy is no scission's, and its rate is only that of the swap."]}}]}}, "inhibitor_layers": {"Ru(0001)": {"form": "a layer of C₆H₆N from aniline, held by N–Ru and C–Ru bonds (aniline → C₆H₆N* + ½ H₂)", "molecules_in_the_cell": 3, "height_Å": 2.6, "bonds_to_the_face": {"N–Ru": {"for_each_molecule": 1.0, "mean_Å": 2.14}, "C–Ru": {"for_each_molecule": 4.7, "mean_Å": 2.28}}, "share_of_the_face_hidden_from_above": 0.74, "widest_opening_from_above_Å": 3.6, "widest_opening_with_one_missing_Å": 6.8, "energy_of_adding_the_first_eV": {"r²SCAN+rVV10": -2.85, "rev-vdW-DF2": -2.47, "optB88-vdW": -2.26, "spread": "0.59 eV (21%)"}, "loss_by_H₂": {"equation": "C₆H₆N* + H₂ → aniline + H*", "doubts": ["Some of these results are doubtful; see the notes after them."], "top_eV": {"rev-vdW-DF2": -0.07, "optB88-vdW": 0.04}, "note": "In r²SCAN+rVV10 its top is crossed far faster than this, and the rate is set by the escape of what leaves.", "reaction_energy_with_the_by_product_adsorbed_eV": {"rev-vdW-DF2": -0.86, "optB88-vdW": -0.77}, "reaction_energy_with_the_by_product_in_the_gas_eV": {"r²SCAN+rVV10": 1.84, "rev-vdW-DF2": 1.58, "optB88-vdW": 1.45, "spread": "0.39 eV (21%)"}, "vibrations": "calculated", "log10_rate_per_molecule_per_second": {"r²SCAN+rVV10": [-9.3, -5.1, -2.5], "rev-vdW-DF2": [-6.8, -3.2, -0.9], "optB88-vdW": [-5.6, -2.2, -0.2], "spread": [3.7, 2.9, 2.3]}, "notes_on_the_results": {"doubts": ["The layer is crowded, in that its weakest molecule gains 0.5 eV less than a lone one in r²SCAN+rVV10. Any one molecule's loss can relieve that, so a fast loss may only thin the layer."]}}}, "HfO₂": {"form": "a layer of C₆H₆N from aniline, held by N–Hf bonds, in place of some of the face's OH (aniline + OH* → C₆H₆N* + H₂O)", "molecules_in_the_cell": 5, "molecules_per_nm2": 4.2, "height_Å": 4.2, "bonds_to_the_face": {"N–Hf": {"for_each_molecule": 1.6, "mean_Å": 2.26}}, "share_of_the_face_hidden_from_above": 0.95, "widest_opening_from_above_Å": 1.2, "widest_opening_with_one_missing_Å": 2.3, "face's_protons_left_in_the_cell": {"O–H": 3}, "energy_of_adding_the_first_eV": {"r²SCAN+rVV10": 0.23, "rev-vdW-DF2": 0.34, "optB88-vdW": 0.24, "HSE06-D3(BJ)": 0.04, "ωB97M-V": 0.19, "spread": "0.30 eV (130%)"}, "loss_by_heat": {"equation": "C₆H₆N* + H* → aniline", "doubts": ["Some of these results are doubtful; see the notes after them."], "top_eV": {"r²SCAN+rVV10": 0.67, "rev-vdW-DF2": 0.63, "optB88-vdW": 0.62, "HSE06-D3(BJ)": 0.66, "ωB97M-V": 0.67, "spread": "0.05 eV (7%)"}, "reaction_energy_with_the_by_product_in_the_gas_eV": {"r²SCAN+rVV10": 1.11, "rev-vdW-DF2": 0.84, "optB88-vdW": 1.06, "HSE06-D3(BJ)": 1.26, "ωB97M-V": 1.13, "spread": "0.42 eV (38%)"}, "vibrations": "calculated and estimated", "log10_rate_per_molecule_per_second": {"r²SCAN+rVV10": [4.8, 7.6, 9.0], "rev-vdW-DF2": [6.7, 8.4, 9.4], "optB88-vdW": [4.2, 7.2, 9.0], "HSE06-D3(BJ)": [3.6, 6.8, 8.6], "ωB97M-V": [3.7, 6.9, 8.7], "spread": [3.1, 1.6, 0.8]}, "notes_on_the_results": {"doubts": ["A stretch of its way has no located saddle, and a higher one may lie there.", "Its top has no imaginary vibration among the atoms that were moved, so it's very flat, or needs more of the face to move.", "The layer is crowded, in that its weakest molecule gains 0.5 eV less than a lone one in r²SCAN+rVV10. Any one molecule's loss can relieve that, so a fast loss may only thin the layer."]}}, "loss_by_H₂": {"equation": "C₆H₆N* + H₂ → aniline + H*", "doubts": ["Some of these results are doubtful; see the notes after them."], "top_eV": {"r²SCAN+rVV10": 0.98, "rev-vdW-DF2": 1.0, "optB88-vdW": 1.02, "HSE06-D3(BJ)": 0.96, "ωB97M-V": 1.02, "spread": "0.06 eV (6%)"}, "reaction_energy_with_the_by_product_in_the_gas_eV": {"r²SCAN+rVV10": 1.56, "rev-vdW-DF2": 1.39, "optB88-vdW": 1.67, "HSE06-D3(BJ)": 1.59, "ωB97M-V": 1.56, "spread": "0.28 eV (18%)"}, "vibrations": "calculated", "log10_rate_per_molecule_per_second": {"r²SCAN+rVV10": [-6.9, -4.4, -3.0], "rev-vdW-DF2": [-6.7, -4.5, -3.0], "optB88-vdW": [-7.7, -4.7, -3.2], "HSE06-D3(BJ)": [-6.9, -4.2, -2.8], "ωB97M-V": [-7.1, -4.7, -3.2], "spread": [1.0, 0.5, 0.4]}, "notes_on_the_results": {"doubts": ["A path with a saddle 0.15 eV lower was passed over, for its poorer product or its other stages.", "The layer is crowded, in that its weakest molecule gains 0.5 eV less than a lone one in r²SCAN+rVV10. Any one molecule's loss can relieve that, so a fast loss may only thin the layer."]}}, "notes_on_the_results": {"doubts": ["At 200 °C, with the inhibitor at 100 Pa and what it gives off at 0.1 Pa, this layer's free energy is about 1.2 eV a cell above that of the clean face, by r²SCAN+rVV10 and a lone molecule's thermal terms. So it would fill only with more of the inhibitor, or less of that gas."]}}}, "precursor_on_a_full_layer": {"Ru(0001)": {"cell": "1.57 nm², with 139 atoms in the slab and its layer, 2×2 k-points and a cutoff of 540 eV", "not_searched": ["No further reaction was searched, since in the learned potential the precursor reacts freely with the face itself."], "whole_molecule": {"held_by": "bonding of its Mo to the face's Ru, bonding of its O to the face's Ru, bonding of its Cl to the face's Ru and hydrogen bonding of its O to an inhibitor's H", "shortest_distances_Å": {"its Mo to the face's Ru": 2.64}, "height_of_its_Mo_above_the_undisturbed_layer's_highest_heavy_atom_Å": 0.0, "bader_charge_of_the_bound_molecule_e": -1.12, "binding_energy_eV": {"r²SCAN+rVV10": -3.25, "rev-vdW-DF2": -2.72, "optB88-vdW": -2.75, "spread": "0.53 eV (16%)"}, "vibrations": "estimated", "desorption": {"log10_prefactor_per_second_at_400_C": 17.4, "log10_rate_constant_per_second": {"r²SCAN+rVV10": [-12.7, -6.0, -1.7], "rev-vdW-DF2": [-7.6, -2.0, 1.5], "optB88-vdW": [-7.9, -2.2]}}}, "fastest_reaction_by_r²SCAN+rVV10_at_400_C": {"equation": "MoO₂Cl₂ → its products* (Mo–Cl parted)", "doubts": ["Some of these results are doubtful; see the notes after them."], "sort": "the reaction of a pose as DFT relaxed it", "vibrations": "estimated", "notes_on_the_results": {"doubts": ["No barrier was found on the path to its product, so its rate is an upper limit.", "That nothing hinders its way from the gas is the learned potential's finding alone."]}}, "log10_rate_of_the_fastest_reaction_per_site_per_second": {"r²SCAN+rVV10": [4.2, 4.2, 4.1], "rev-vdW-DF2": [4.2, 4.2, 4.1], "optB88-vdW": [4.2, 4.2, 4.1], "spread": [0.0, 0.0, 0.0]}, "other_reactions": [{"equation": "MoO₂Cl₂ → MoO₂Cl* + Cl*", "doubts": ["Some of these results are doubtful; see the notes after them."], "notes_on_the_results": {"doubts": ["No barrier was found.", "That nothing hinders its way from the gas is the learned potential's finding alone."]}}]}, "HfO₂": {"note": "These take the layer as given, though r²SCAN+rVV10 doesn't show it to stay at 250 or 400 or 550 °C.", "cell": "1.19 nm², with 160 atoms in the slab and its layer, 1×1 k-points and a cutoff of 540 eV", "doubts": ["Some of these results are doubtful; see the notes after them."], "not_searched": ["The clean face's reaction O–H* + MoO₂Cl₂ → O–MoOCl₂(OH)* wasn't searched here."], "whole_molecule": {"held_by": "hydrogen bonding of its O to an inhibitor's H", "shortest_distances_Å": {"its O to an inhibitor's H": 2.2}, "height_of_its_Mo_above_the_undisturbed_layer's_highest_heavy_atom_Å": -0.7, "bader_charge_of_the_bound_molecule_e": -0.09, "binding_energy_eV": {"r²SCAN+rVV10": -0.51, "rev-vdW-DF2": -0.35, "optB88-vdW": -0.58, "HSE06-D3(BJ)": -0.58, "spread": "0.23 eV (45%)"}, "vibrations": "estimated", "desorption": {"log10_rate_constant_per_second": {"r²SCAN+rVV10": [12.8, "at once", "at once"], "rev-vdW-DF2": ["at once", "at once", "at once"], "optB88-vdW": [12.2, "at once", "at once"], "HSE06-D3(BJ)": [12.2, "at once", "at once"]}}}, "fastest_reaction_by_r²SCAN+rVV10_at_400_C": {"doubts": ["Some of these results are doubtful; see the notes after them."], "sort": "exchange of its Cl with the face's O–H", "lengths_at_its_top_Å": {"O–H, parting": 1.41, "H–Cl, forming": 1.42, "Mo–O, forming": 1.82}, "barrier_eV": {"r²SCAN+rVV10": 0.57, "rev-vdW-DF2": 0.69, "optB88-vdW": 0.66, "HSE06-D3(BJ)": 0.83, "spread": "0.26 eV (46%)"}, "top_eV": {"r²SCAN+rVV10": 0.05, "rev-vdW-DF2": 0.34, "optB88-vdW": 0.08, "HSE06-D3(BJ)": 0.24, "spread": "0.29 eV"}, "reaction_energy_with_the_by_product_in_the_gas_eV": {"r²SCAN+rVV10": 0.06, "rev-vdW-DF2": 0.25, "optB88-vdW": 0.05, "HSE06-D3(BJ)": 0.14, "spread": "0.20 eV"}, "vibrations": "calculated and from the clean face and estimated", "log10_prefactor_per_second_at_400_C": 10.7, "notes_on_the_results": {"doubts": ["Its saddle wasn't followed down to the reactants and the products.", "In the learned potential its products didn't keep the equation's bonds while they lay together on the surface, so only their energy apart is given.", "Other bonds changed too, or an inhibitor was pushed up, and the energies include that."]}}, "log10_rate_of_the_fastest_reaction_per_site_per_second": {"r²SCAN+rVV10": [-2.1, -2.1, -2.0], "rev-vdW-DF2": [-4.9, -4.2, -3.8], "optB88-vdW": [-2.4, -2.3, -2.2], "HSE06-D3(BJ)": [-4.0, -3.5, -3.2], "spread": [2.8, 2.1, 1.8]}, "other_reactions": [{"doubts": ["Some of these results are doubtful; see the notes after them."], "notes_on_the_results": {"doubts": ["At 400 °C its product mostly falls back.", "Its saddle wasn't followed down to the reactants and the products."]}}, {"doubts": ["Some of these results are doubtful; see the notes after them."], "r²SCAN+rVV10": {"top_eV": 0.21, "reaction_energy_with_the_by_product_in_the_gas_eV": -0.16}, "notes_on_the_results": {"doubts": ["Its saddle wasn't followed down to the reactants and the products.", "Its saddle is so flat that the precursor's and the reacting atoms' vibrations show no unstable mode, so it may be only a shoulder.", "Other bonds changed too, or an inhibitor was pushed up, and the energies include that."]}}], "notes_on_the_results": {"doubts": ["D3's coefficients for Mo switch near these structures, by a step of about 0.15 eV for each such atom, so HSE06-D3(BJ)'s values are less sure."]}}}, "precursor_on_a_layer_with_one_molecule_missing": {"Ru(0001)": {"cell": "1.57 nm², with 126 atoms in the slab and its layer, 2×2 k-points and a cutoff of 540 eV", "not_searched": ["No further reaction was searched, since in the learned potential the precursor reacts freely with the face itself."], "whole_molecule": {"held_by": "bonding of its Mo to the face's Ru, bonding of its O to the face's Ru and bonding of its Cl to the face's Ru", "shortest_distances_Å": {"its Cl to the face's Ru": 2.41, "its O to the face's Ru": 2.04, "its Mo to the face's Ru": 2.48}, "height_of_its_Mo_above_the_undisturbed_layer's_highest_heavy_atom_Å": 0.0, "bader_charge_of_the_bound_molecule_e": -1.0, "binding_energy_eV": {"r²SCAN+rVV10": -3.11, "rev-vdW-DF2": -2.61, "optB88-vdW": -2.6, "spread": "0.51 eV (16%)"}, "vibrations": "estimated", "desorption": {"log10_prefactor_per_second_at_400_C": 17.4, "log10_rate_constant_per_second": {"r²SCAN+rVV10": [-11.4, -5.0, -0.9], "rev-vdW-DF2": [-6.6, -1.2, 2.2], "optB88-vdW": [-6.5, -1.1, 2.2], "spread": [4.9, 3.9, 3.1]}}}, "fastest_reaction_by_r²SCAN+rVV10_at_400_C": {"equation": "MoO₂Cl₂ → its products* (Mo–Cl parted)", "doubts": ["Some of these results are doubtful; see the notes after them."], "sort": "the reaction of a pose as DFT relaxed it", "reaction_energy_eV": {"r²SCAN+rVV10": -4.21, "rev-vdW-DF2": -3.64, "optB88-vdW": -3.62, "spread": "0.59 eV (14%)"}, "vibrations": "estimated", "notes_on_the_results": {"doubts": ["No barrier was found on the path to its product, so its rate is an upper limit.", "That nothing hinders its way from the gas is the learned potential's finding alone."]}}, "log10_rate_of_the_fastest_reaction_per_site_per_second": {"r²SCAN+rVV10": [4.2, 4.2, 4.1], "rev-vdW-DF2": [4.2, 4.2, 4.1], "optB88-vdW": [4.2, 4.2, 4.1], "spread": [0.0, 0.0, 0.0]}, "other_reactions": [{"equation": "MoO₂Cl₂ → MoO₂Cl* + Cl*", "doubts": ["Some of these results are doubtful; see the notes after them."], "r²SCAN+rVV10": {"reaction_energy_eV": -3.97}, "notes_on_the_results": {"doubts": ["No barrier was found.", "That nothing hinders its way from the gas is the learned potential's finding alone."]}}]}, "HfO₂": {"note": "These take the layer as given, though r²SCAN+rVV10 doesn't show it to stay at 250 or 400 or 550 °C.", "cell": "1.19 nm², with 149 atoms in the slab and its layer, 1×1 k-points and a cutoff of 540 eV", "doubts": ["Some of these results are doubtful; see the notes after them."], "not_searched": ["The clean face's reaction O–H* + MoO₂Cl₂ → O–MoOCl₂(OH)* wasn't searched here.", "The products of scission of its Mo–Cl bond were only the bound precursor, with a bridging ligand."], "whole_molecule": {"held_by": "bonding of its Mo to the face's O, bonding of its O to the face's Hf and bonding of its Cl to the face's Hf", "shortest_distances_Å": {"its Mo to the face's O": 2.04, "its O to the face's Hf": 2.38}, "height_of_its_Mo_above_the_undisturbed_layer's_highest_heavy_atom_Å": -4.0, "bader_charge_of_the_bound_molecule_e": -0.22, "binding_energy_eV": {"r²SCAN+rVV10": -1.29, "rev-vdW-DF2": -0.87, "optB88-vdW": -1.14, "HSE06-D3(BJ)": -1.29, "spread": "0.42 eV (33%)"}, "vibrations": "estimated", "desorption": {"log10_prefactor_per_second_at_400_C": 18.3, "log10_rate_constant_per_second": {"r²SCAN+rVV10": [6.0, 8.7, 10.5], "rev-vdW-DF2": [10.0, 11.9, 13.0], "optB88-vdW": [7.4, 9.8, 11.4], "HSE06-D3(BJ)": [6.0, 8.8, 10.5], "spread": [4.0, 3.2, 2.5]}}}, "fastest_reaction_by_r²SCAN+rVV10_at_400_C": {"doubts": ["Some of these results are doubtful; see the notes after them."], "sort": "exchange of its Cl with the face's O–H", "lengths_at_its_top_Å": {"O–H, parting": 1.4, "H–Cl, forming": 1.44, "Mo–O, forming": 1.89}, "barrier_eV": {"r²SCAN+rVV10": 1.26, "rev-vdW-DF2": 1.03, "optB88-vdW": 1.05, "HSE06-D3(BJ)": 1.28, "spread": "0.25 eV (20%)"}, "top_eV": {"r²SCAN+rVV10": -0.03, "rev-vdW-DF2": 0.16, "optB88-vdW": -0.09, "HSE06-D3(BJ)": -0.01, "spread": "0.25 eV"}, "reaction_energy_with_the_by_product_in_the_gas_eV": {"r²SCAN+rVV10": -0.41, "rev-vdW-DF2": -0.22, "optB88-vdW": -0.4, "HSE06-D3(BJ)": -0.64, "spread": "0.42 eV (102%)"}, "vibrations": "calculated and from the clean face and estimated", "log10_prefactor_per_second_at_400_C": 13.2, "notes_on_the_results": {"doubts": ["Its own way in had a hump, which isn't counted, since in the learned potential another pose gets to the face more easily. No path between the two was searched.", "In DFT its products didn't keep the equation's bonds while they lay together on the surface, so only their energy apart is given.", "Other bonds changed too, or an inhibitor was pushed up, and the energies include that."]}}, "log10_rate_of_the_fastest_reaction_per_site_per_second": {"r²SCAN+rVV10": [-0.7, -0.8, -0.9], "rev-vdW-DF2": [-2.5, -2.2, -2.0], "optB88-vdW": [-0.1, -0.3, -0.5], "HSE06-D3(BJ)": [-0.9, -1.0, -1.0], "spread": [2.4, 1.5]}, "notes_on_the_results": {"doubts": ["Other bonds changed too, or an inhibitor was pushed up, and the energies include that.", "D3's coefficients for Mo switch near these structures, by a step of about 0.14 eV for each such atom, so HSE06-D3(BJ)'s values are less sure."]}}}, "comparison": {"about": "These are calculated steps on ideal slabs, and no forecast of whether or where a film grows, even where the methods agree. A rule that we built on such steps called 22 of 50 published cases of selective deposition rightly (44%), where always saying “no selectivity” gets 25. What follows comes from the same states as the rates above. The precursor's uptake is how often an empty site gains it for at least a second. Where the bound molecule stays that long, every collision is assumed to count, less any that a calculated saddle before that state turns back. Otherwise it's the collisions times the chance of its likeliest reaction that leaves its central atom there. It has a range where a product can fall back or carry that atom off, or where the whole molecule, if it ignored its neighbours, would fill most sites but leaves within a second, as the further step that uses that state up takes a second or no time. Where r²SCAN+rVV10 has a by-product leave within that second, its calculated exit is the further step, and gives no range. By our own criterion the inhibitor stays where a lone molecule takes the layer's form within 100 s at 100 Pa, and then can't return to the gas within a second. A form that loses an H to a metal, or an acidic one to a bare metallic nitride's N or a metal's adsorbed O (whose hop to the metal is assumed), stays instead unless it's over 0.2 eV uphill in free energy, with that H adsorbed or gone as H₂ at 0.1 Pa, and always where we lack the H's energy. The layer is then taken to be complete, unless heat removes one of its molecules, or takes one over the top of a scission on a metal (other than a β hydrogen's), within a second, which may only thin it, and the precursor then has no rate. Nor has it where a form that wouldn't last crosses such a top, or loses one of two fragments other than H, sooner than it returns to the gas. Otherwise, where no form stays the surface is taken to be clean, though a few molecules may still break there, and where only another form does, whose layer wasn't calculated, the precursor has no rate. A layer is full by our own cut-off on what a further molecule gains, and a missing molecule's site is as it was before the inhibitor came. Further bonds, cross-links and reactions of a molecule's leftover ligands are left out, and only a few sorts of loss were searched. A form that has given off a by-product is assumed not to return, though on a hydroxylated oxide it might, by taking a neighbouring OH's proton.", "the_inhibitor's_fate": {"Ru(0001)": {"note": "These leave out its decomposition, which has no calculated rate.", "r²SCAN+rVV10": ["stays unless it decomposes", "stays unless it decomposes", "stays unless it decomposes"], "rev-vdW-DF2": ["stays unless it decomposes", "stays unless it decomposes", "stays unless it decomposes"], "optB88-vdW": ["stays unless it decomposes", "stays unless it decomposes", "stays unless it decomposes"]}, "HfO₂": {"r²SCAN+rVV10": ["thins or decomposes", "thins or decomposes", "thins or decomposes"], "rev-vdW-DF2": ["thins or decomposes", "thins or decomposes", "thins or decomposes"], "optB88-vdW": ["thins or decomposes", "thins or decomposes", "thins or decomposes"], "HSE06-D3(BJ)": ["thins or decomposes", "thins or decomposes", "thins or decomposes"], "ωB97M-V": ["thins or decomposes", "thins or decomposes", "thins or decomposes"]}}, "log10_of_the_precursor's_uptake_on_Ru(0001)_over_that_on_HfO₂": {"without the inhibitor": {"r²SCAN+rVV10": [0.0, 0.0, 0.0], "rev-vdW-DF2": [0.0, 0.0, 0.1], "optB88-vdW": [0.0, 0.0, 0.0], "spread": [0.0, 0.0, 0.1]}}, "at_400_C": {"the inhibitor": "By r²SCAN+rVV10, on Ru(0001) the inhibitor stays unless it decomposes, and on HfO₂ it thins or decomposes. On Ru(0001) no rate is given for the layer's loss by heat. On HfO₂ heat removes a better-held molecule of the layer in very roughly 10^-8 s (C₆H₆N* + H* → aniline, +1.1 eV). What that leaves can differ from the calculated gap.", "without the inhibitor": "By r²SCAN+rVV10, on Ru(0001) the precursor binds by 3.7 eV and stays, and is assumed to be taken up at every collision, which is an upper limit, as any barrier on its way in is left out. On Ru(0001) its bound state already has a bond far longer than in the gas, and so is partly reacted. On HfO₂ the precursor is taken up by reacting (O–H* + MoO₂Cl₂ → O–MoO₂Cl* + HCl), at very roughly 10^4 s⁻¹. On HfO₂ the top is approximate, so the rate is rough. Its calculated uptake is within tenfold on the two by all 3 methods. It's over 1 s⁻¹ on both by all 3 methods."}}}